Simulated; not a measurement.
{"material": "amorphous Si₇₇Zr₁₅B₈ oxynitride with 55% N", "nominal_atomic_percent": {"B": 3.15, "N": 33.32, "O": 27.26, "Si": 30.35, "Zr": 5.91}, "how_its_cells_were_made": "The learned potential PET-MAD-S 1.6 cooled 6 melts of about 99 atoms (starting temperature 3600 to 4400 K) at 100 to 120 K/ps, with its pressure corrected to DFT's, to 45% of their starting temperature, and then to 300 K in a few ps. VASP, in r²SCAN+rVV10 without spin, then relaxed each glass's atoms and volume at 0 K. Springs kept the hot anions from pairing. So fast a quench leaves more disorder than a real glass has, and the composition may really crystallise or unmix.", "cell": "Number 5 of 6. One cell's values scatter about the glass's.", "atoms_in_the_cell": {"B": 3, "N": 33, "O": 27, "Si": 30, "Zr": 6}, "structure": {"method": "A learned potential's quench, last relaxed in r²SCAN+rVV10 by our DFT code.", "cubic_cell_side_angstrom": 10.905, "positions_angstrom": {"B": [[7.89, 4.98, 8.53], [6.65, 3.7, 2.52], [8.18, 0.99, 10.89]], "N": [[0.48, 2.8, 7.49], [1.18, 0.74, 8.65], [9.64, 9.76, 8.83], [3.74, 7.56, 9.87], [7.08, 5.09, 2.34], [3.19, 5.87, 8.13], [0.66, 1.48, 1.69], [3.64, 0.8, 0.83], [7.34, 9.16, 7.98], [3.97, 4.4, 4.12], [8.77, 5.13, 9.61], [8.69, 6.43, 1.09], [3.49, 1.61, 3.13], [4.6, 8.08, 7.31], [7.62, 10.47, 10.83], [6.96, 7.43, 5.86], [10.52, 2.91, 10.14], [1.96, 10.13, 2.67], [5.45, 2.94, 2.21], [2.15, 9.49, 0.07], [3.9, 10.39, 9.04], [9.53, 0.81, 3.69], [10.03, 4.92, 6.25], [8.1, 3.56, 7.95], [8.78, 10.39, 6.03], [7.9, 2.04, 9.89], [9.76, 6.09, 3.43], [9.13, 1.39, 0.98], [5.77, 6.61, 0.27], [10.07, 4.12, 1.69], [7.59, 4.89, 5.52], [2.37, 2.82, 9.8], [5.03, 9.38, 0.43]], "O": [[2.99, 6.69, 5.41], [1.63, 5.55, 3.54], [7.07, 1.08, 7.34], [6.95, 8.36, 1.88], [8.14, 7.85, 10.02], [1.76, 5.31, 0.13], [10.72, 7.19, 10.23], [6.88, 5.77, 8.09], [5.4, 2.55, 8.63], [4.28, 4.45, 10.47], [9.72, 7.94, 6.68], [7.78, 2.97, 3.04], [1.94, 8.57, 8.28], [0.96, 7.93, 2.2], [3.48, 7.67, 1.69], [0.64, 5.29, 8.28], [8.93, 2.51, 5.49], [6.99, 1.08, 4.68], [2.82, 1.48, 6.79], [1.81, 4.44, 5.89], [10.71, 9.35, 4.39], [10.25, 9.89, 1.86], [6.1, 0.19, 2.1], [2.79, 3.63, 1.64], [5.03, 5.48, 6.52], [0.45, 0.49, 5.83], [5.97, 10.01, 5.93]], "Si": [[6.19, 8.63, 6.78], [10.08, 0.57, 2.1], [3.71, 10.31, 10.76], [9.01, 3.38, 9.55], [3.87, 3.33, 2.92], [7.18, 0.17, 6.0], [0.88, 2.42, 9.14], [6.55, 5.88, 6.3], [6.96, 2.2, 8.44], [2.31, 0.88, 2.09], [8.26, 1.9, 4.13], [6.5, 9.79, 1.15], [0.58, 4.42, 6.91], [2.81, 4.0, 0.06], [10.08, 10.76, 5.02], [7.0, 6.68, 1.4], [8.97, 9.23, 7.3], [8.71, 3.9, 6.25], [9.18, 6.68, 10.43], [4.57, 7.75, 0.43], [3.83, 6.58, 6.77], [8.83, 5.18, 2.29], [3.62, 8.73, 8.58], [8.09, 9.39, 9.53], [2.32, 8.8, 1.61], [1.2, 1.33, 6.97], [0.45, 9.33, 2.93], [2.69, 5.19, 4.73], [4.87, 1.29, 2.07], [10.42, 2.65, 0.95]], "Zr": [[3.62, 1.53, 8.6], [0.51, 5.78, 2.1], [4.94, 5.8, 9.27], [9.08, 6.55, 5.31], [0.74, 9.79, 9.39], [1.67, 6.52, 9.36]]}}, "density": {"method": "The volume that VASP's r²SCAN+rVV10 gave after the learned potential's quench.", "known_error": "It was 4% from the measured density (root mean square) in 45 oxide glasses and dense films.", "g_per_cm3": 2.97}, "thermal_conductivity": {"method": "Calculated by the harmonic theory of Allen and Feldman, in r²SCAN+rVV10 without spin, by our plane-wave PAW DFT code. That relaxed the cell's atoms again at its volume, to 0.003 eV/Å, and found its force constants by perturbation theory, at 500 eV and Γ. They were interpolated to 4×4×4 wavevectors, with the long-ranged forces of the Born charges. A mode's diffusivity sums its couplings to the others by the heat flux, and we gave that sum's delta function a Gaussian's standard deviation of 1.7 meV, which is four spacings of the lower half of the modes. The modes have Bose–Einstein statistics, and the structure is frozen at every temperature. Anharmonicity, the long free paths of sound waves, any electrons' heat and a film's interfaces are left out.", "known_error": "It usually reads low, and it failed its check on films. For about 55 bulk oxide glasses at room temperature, it gave a median 0.8 of the measured value, and 0.65 to 1.1 for eight in ten. About a quarter of those were measured as diffusivities, which we multiplied by our own heat capacities. For 19 oxide and nitride films the median was 0.8 too, but that range was 0.5 to 1.6, and it predicted the changes between one laboratory's films no better than assuming none. In–Zn and In–Ga–Zn oxides read 0.45 to 0.75, and no oxide of Hf or Zr could be checked. Other temperatures are nearly unchecked, and the cold values can be much lower still, as Si₃N₄'s was at 100 K.", "cautions": ["Some of these results are doubtful; see the notes after them."], "at_300_k_w_per_m_k": 0.87, "along_x_y_and_z_at_300_k_w_per_m_k": [0.86, 0.909, 0.841], "by_temperature_w_per_m_k": {"100 K": 0.389, "150 K": 0.564, "200 K": 0.695, "250 K": 0.794, "300 K": 0.87, "400 K": 0.977, "500 K": 1.04, "600 K": 1.09}, "notes_on_the_results": {"cautions": ["In this cell, some interpolated modes away from Γ are imaginary, and are left out."]}}, "dielectric_response": {"method": "Perturbation theory in r²SCAN+rVV10 by our DFT code, on a shifted 2×2×2 mesh, with the ions' part from the harmonic modes at Γ. One soft mode can dominate that part in a cell.", "known_error": "These weren't themselves checked against measurements. In 356 oxide cells both constants were a median 2% above those of a method in VASP, whose static constant erred by about 25% against measured oxides. That one was 1.6 to 1.8 times too high for five of nine films with much La or Zr, and only 0.4 to 0.6 of the four highest measured constants, those of Nb₂O₅, SrTa₂O₆, LaLuO₃ and a bismuth borate.", "electronic_dielectric_constant": 3.43, "static_dielectric_constant": 8.02, "mean_born_charges_e": {"B": 2.22, "N": -2.3, "O": -1.96, "Si": 3.2, "Zr": 4.38}}, "run_times": ["r²SCAN+rVV10 relaxation, perturbation theory with a field and Allen–Feldman sums in our DFT code (99 atoms): 438 s on 16 vCPUs (AMD EPYC)."]}